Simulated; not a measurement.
{"formula": "BaCaS2", "space_group": "P6_3/mmc", "property": "band gap", "method": {"name": "HSE06, without phonons or spin–orbit coupling, but for the values that name the coupling", "program": "dft", "known_error": "In our tests on 150 semiconductors to which it gave 1 to 4 eV, HSE06 missed the measured gap by 0.3 eV on average, and was up to about 1 eV too narrow in ionic ones."}, "values": {"band_gap_eV": 2.98, "gap_type": "indirect", "valence_top_at": "Γ", "conduction_bottom_at": "M", "least_direct_gap_eV": 3.65, "least_direct_gap_at": "M", "band_gap_with_spin_orbit_eV": 2.97}, "structure": {"cell": {"a": 4.195, "c": 14.248}, "sites": [["Ba", "2c", "1/3", "2/3", 0.25], ["Ca", "2a", 0, 0, 0], ["S", "4f", "1/3", "2/3", 0.6106]], "relaxed_in": "r²SCAN+rVV10", "starting_structure": "a calculated one from the Alexandria database"}, "ground_state": {"method": "r²SCAN+rVV10", "program": "dft", "energy_above_hull_meV_per_atom": 62, "band_gap_eV": 2.35, "magnetic_order": "none"}, "notes_on_the_results": {"notes": ["The gap with spin–orbit coupling is HSE06's, less the 0.01 eV that the coupling takes from the gap in r²SCAN on this structure."]}, "run_times": {"this_property": ["HSE06 single point (8 atoms, 72 k-points): 14 s on 16 vCPUs (Intel Xeon).", "r²SCAN single point, 2 runs (8 atoms): 7 s (72 k-points) and 8 s (243 k-points) on 4 vCPUs (AMD EPYC).", "r²SCAN single point with band energies, 2 runs (8 atoms, 72 k-points): 8 s (bands at 8 k-points) and 13 s (bands at 47 k-points) on 4 vCPUs (AMD EPYC).", "r²SCAN+SOC single point with band energies (8 atoms, 72 k-points, with a search for the band edges over many further k-points): 8 s on 16 vCPUs (AMD EPYC).", "Together these used 8.3 vCPU-minutes.", "Of these, the runs added for a study of the band edges with spin–orbit coupling (methods run: r²SCAN, r²SCAN+SOC) used 4.5 vCPU-minutes.", "A calculation may also rest on runs that weren't added for it."]}}